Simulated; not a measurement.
{"formula": "Ag2CdSnTe4", "space_group": "I-42m", "property": "spin–orbit splittings at the band edges", "method": {"name": "r²SCAN with spin–orbit coupling", "program": "dft", "known_error": "In our tests on 11 semiconductors with no atom heavier than tellurium, r²SCAN's split-off energies were typically 5% under the measured ones (in Carrier and Wei, arXiv:cond-mat/0403409), while its gaps are usually too narrow, and its spin splittings have had only one test against measurement (Sakano et al., arXiv:1205.3005)."}, "notes": ["The bands, and so the gap, were made self-consistent with spin–orbit coupling, with no atom moved.", "The remaining notes are on the crystal's structure and ground state.", "r²SCAN+rVV10 puts Cu's and Ag's filled d levels too high, so such a compound's gap is typically 0.6 to 1.1 eV too narrow, and can close.", "With spin–orbit coupling a gap in r²SCAN+rVV10 is usually too narrow, so it needn't be nearer the real one than the gap without."], "values": {"r²SCAN_gap_without_the_coupling_eV": 0.18, "r²SCAN_gap_with_the_coupling_eV": 0.0}, "structure": {"cell": {"a": 6.415, "c": 12.946}, "sites": [["Ag", "4d", 0, 0.5, 0.25], ["Cd", "2a", 0, 0, 0], ["Sn", "2b", 0, 0, 0.5], ["Te", "8i", 0.2457, 0.2457, 0.3712]], "relaxed_in": "r²SCAN+rVV10", "starting_structure": "a calculated one, made by putting other elements into a structure from the Materials Project or the Crystallography Open Database and relaxing it with the learned potential PET-OMat"}, "ground_state": {"method": "r²SCAN+rVV10", "program": "dft", "energy_above_hull_meV_per_atom": 26, "magnetic_order": "none"}, "notes_on_the_results": {"notes": ["With the coupling any gap is under 0.05 eV in this functional, so there are no band edges to tell of.", "HSE06 with the coupling keeps a gap, of 0.35 eV."]}, "run_times": {"this_property": ["r²SCAN single point, 2 runs (8 atoms): 5 s (32 k-points) and 12 s (147 k-points) on 4 vCPUs (AMD EPYC).", "r²SCAN single point with band energies, 3 runs (8 atoms, 5×5×5 k-mesh): from 11 s (bands at 3 k-points) to 26 s (bands at 61 k-points) on 4 vCPUs (AMD EPYC), summing to 48 s.", "r²SCAN+SOC single point with band energies (8 atoms, 75 k-points, with a search for the band edges): 2.1 min on 16 vCPUs (AMD EPYC).", "Together these used 38 vCPU-minutes."]}}